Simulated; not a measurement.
{"reaction": "[Co(HSO₄)(H₂O)₅]²⁺ ⇌ [Co(SO₄)(H₂O)₅]⁺ + H⁺", "what": "Loss of a proton from Co(III) with 1 × sulfate, at a net charge of +2", "ligand": {"name": "sulfate", "as_a_neutral_molecule": "H₂SO₄", "SMILES_without_its_movable_protons,_and_with_its_donors_numbered": "[O-:1]S([O-:2])(=[O:3])=[O:4]"}, "about": "An equilibrium in water at 25 °C and infinite dilution, of the sort that decides what wet etches, cleans and polishes dissolve and keep in solution. A complex here has one central atom, and is given in its lowest form found, with whatever number of bound waters that has. Ions and ligands are crossed to fill series, so many of these species would really precipitate, polymerise or react further, or form too slowly to be seen, and none of that is considered.", "series": ["Loss of a proton from M(III) with 1 × sulfate, at a net charge of +2", "Loss of a proton from Co(III) with 1 × L, at a net charge of +2", "Loss of a proton from Co(III) with n × sulfate, at a net charge of +4 − 2n", "Loss of a proton from Co(III) with 1 × sulfate, at a net charge of q"], "method": {"solvent": "There are two models of the water, both inside a continuum. The fuller one gives each solute 12 explicit outer waters, beyond any that are bound to its centre. The other has no outer waters. The continuum has no hydrogen bonds, and hydrates small or highly charged ions too weakly, so without outer waters a reaction that neutralises charge is often too favourable by many powers of ten.", "structures": "The learned potential OrbMol-v2, with a cheap continuum and corrections from DFT, searched the number of bound waters, the donors, the protons' places, the shape and the conformation. The lowest forms were then relaxed in B3LYP-D4 by PySCF, in C-PCM water with SMD's radii, with def2-SVP on H to F, def2-TZVP on heavier atoms (less the main groups' f functions), and diffuse functions on N, chalcogens and halogens. They were ranked by their free energy in ωB97M-V, the main method, less 8 kJ/mol for each bound water, which is our estimate of its gain from outer waters. The lowest was given outer waters, as were any close second and any likely form with one or two more bound waters, which may last only among outer ones. The lowest of those was then taken, by that method and the potential's vibrations, or by DFT's own where those were in doubt. It's used in every method. The model with no outer waters uses the form from which that cluster was begun, which needn't be its own lowest. Except under its clusters, a species is described below as it is with no outer waters.", "outer_waters": "The learned potential searched about 250 arrangements of the outer waters on that form, and B3LYP-D4 relaxed the whole of the likeliest cluster in which the solute keeps its protons and ligands. Its vibrations are from one-sided differences of DFT's forces, less the potential's estimate of their anharmonic error. A solute X has the chemical potential of X(H₂O)₁₂, less that of (H₂O)₁₂ at a twelfth of the liquid's concentration. One minimum so stands for the liquid's many arrangements. Bound waters may come off as it relaxes, which leaves more than 12 outer ones, and those further ones are subtracted at water's own chemical potential. The solute's conformation isn't searched again among the waters, so it may keep an inner hydrogen bond that they would really open. A free ligand, or an ion with only water's ligands, usually has the mean of two or three independent searches. Any CCSD(T) value with outer waters is ωB97M-V's, plus what CCSD(T) changes in the reaction without them, in which each proton is for this counted as H₃O⁺ less H₂O. There is none if a species has another form among the waters.", "free_energies": "All methods share the terms for nuclear motion: a rigid rotor with B3LYP-D4's unscaled harmonic vibrations, from differences of its forces, with Grimme's free-rotor entropy for modes under about 100 cm⁻¹. Small imaginary wavenumbers, which waters' nearly free turns often give, count as real. The terms include the spin's multiplicity and the symmetry number, which for a complex and its clusters is that of its donors on the nearest ideal polyhedron, halved if it's chiral and its ligand isn't. A linear complex has the whole molecule's, if that is larger. Other forms, conformers and orbital degeneracy aren't counted. Solutes are at 1 mol/L, and water is the pure liquid.", "stand_ins": "So it searched again, with a closed-shell element standing in for the centre, for the forms of [Co(HSO₄)(H₂O)₅]²⁺, and for the forms of [Co(SO₄)(H₂O)₅]⁺. DFT relaxed both results with the real element, and the second was taken if it was clearly lower or a new form.", "energies": "Final energies are single points by PySCF, in the def2-TZVPD basis with density fitting, in SMD's continuum of water at 25 °C, with SMD18's radii for Br and I and at least 2 Å for each metal. Elements past Kr have def2's scalar-relativistic core potentials, and there is no other relativity, no spin–orbit coupling and no counterpoise correction. The second continuum is C-PCM, with 1.2 times the van der Waals radii (1.32 Å for H, and at least 2.4 Å for metals) and no surface tensions. The values in a vacuum are on the same structures. There most ions with two or more negative charges don't bind their last electrons, which only the basis holds in. CCSD(T) is a composite estimate of its basis limit in a vacuum, with ωB97M-V's solvation energy added: Hartree–Fock in quadruple zeta, MP2's correlation extrapolated from triple and quadruple zeta (both by PySCF), and Psi4's DLPNO-CCSD(T) less its local MP2 in triple zeta, with its normal cut-offs, but for a tight one on pairs and looser ones on triples. The bases are jun-cc-pV(n+d)Z for H, B to F and Al to Cl, cc-pwCVnZ for the d block, and aug-cc-pwCVnZ less its highest diffuse shell for the heavier p block, with core potentials from Cu on. The d block's outer cores and the heavier p block's d shells are correlated, and other cores are frozen. On 14 small reactions of ours, the local approximation was 0.014 eV (0.6% of their mean size) from canonical CCSD(T) on average, and at most 0.04 eV (3%), and bound every complex a little too weakly.", "water": "With outer waters, a water molecule's chemical potential is the step from (H₂O)₁₂ to (H₂O)₁₃, by the means of about 16 searches of each. Without them, it's that of one molecule in the continuum, at 55.34 mol/L.", "protons": "With outer waters, the proton's chemical potential is calculated, as the step from (H₂O)₁₂ to H⁺(H₂O)₁₂. Without them it isn't calculated: its hydration free energy is −1112.5 kJ/mol, which Tissandier and colleagues derived from measurements (as given by Kelly, Cramer and Truhlar, J. Phys. Chem. B 111, 408).", "properties": "Charges, spins and Wiberg's bond orders are of ωB97M-V's orbitals in SMD, in intrinsic atomic orbitals that are built on the free atoms' Hartree–Fock orbitals. The frontier levels are that calculation's too, where the lowest empty one is often a diffuse state, and the dipole is about the centre of mass.", "tests": "Of 464 species that were searched again with twice the starts, 13 came out over 14 kJ/mol lower with outer waters, which is 2.5 powers of ten in a constant, and 13 as much higher. The largest fall was 25 kJ/mol. Of 925 searches of outer waters on ions that had several, 1 ended over 25 kJ/mol above their middle one, or the lower of two. Such a stray is left out, but wouldn't be noticed in a complex with a ligand, which nearly always has only one. In 189 reactions with no outer waters, ωB97M-V/def2-QZVPPD was 2.9 kJ/mol from the main method on average (4.2% of their free energies' mean size). In 189 reactions with no outer waters, ωB97M-V by Psi4 was 0.9 kJ/mol from the main method on average (1.3% of their free energies' mean size).", "runs": "The runs below include those on rival forms, whose warnings needn't apply to the forms that are used."}, "results": [{"model": "with 12 outer waters", "equation": "[Co(HSO₄)(H₂O)₅]²⁺ ⇌ [Co(SO₄)(H₂O)₅]⁺ + H⁺", "known_error": "Against 183 pKa values of complexes and oxoacids that were measured, or follow from measured constants, ωB97M-V's values with 12 outer waters were 1.6 powers of ten off on average (26% of their mean size), with a mean error of −0.3. The other methods' average misses were: PBE0-D3(BJ) 2.2, r²SCAN-D4 2.6, CCSD(T) 2.1 (on 81). Between like-charged cases that differ only in the ion or the ligand, the 1548 changes were off by 55% of their measured mean size, and 90% of the 1221 of a power of ten or more had the right sign. Within one oxidation state, the 563 changes were off by 80% of their measured mean size, and 85% of the 362 of a power of ten or more had the right sign. The check of ωB97M-V, whose marks were 2 powers of ten, 50% and 85%, was missed. For the 27 with this case's charges, the mean error was −0.4, with a standard deviation of 1.6. Too few have this ion or this ligand to give an error for those.", "scatter": "Independent searches of one solute's outer waters scatter by about 6 kJ/mol, which here is a standard deviation of about 1.4 in the value.", "pKa": {"ωB97M-V": -7.3, "PBE0-D3(BJ)": -8.1, "r²SCAN-D4": -8.9, "CCSD(T)": -8.2}, "agreement": "The 4 methods agree in sign, and span 1.6, or 22% of ωB97M-V's value. They share the structures and the model of the water, whose errors aren't in that spread."}, {"model": "with no outer waters", "equation": "[Co(HSO₄)(H₂O)₅]²⁺ ⇌ [Co(SO₄)(H₂O)₅]⁺ + H⁺", "known_error": "Against 184 pKa values of complexes and oxoacids that were measured, or follow from measured constants, ωB97M-V's values with no outer waters were 3.7 powers of ten off on average (61% of their mean size), with a mean error of −1.6. The other methods' average misses were: PBE0-D3(BJ) 3.7, r²SCAN-D4 3.6, LC-ωPBE-D3(BJ) 3.8, CCSD(T) 4.3 (on 98). Between like-charged cases that differ only in the ion or the ligand, the 1583 changes were off by 91% of their measured mean size, and 87% of the 1256 of a power of ten or more had the right sign. Within one oxidation state, the 564 changes were off by 118% of their measured mean size, and 85% of the 363 of a power of ten or more had the right sign. The check of ωB97M-V, whose marks were 2 powers of ten, 50% and 85%, was missed. For the 27 with this case's charges, the mean error was −3.1, with a standard deviation of 2.6. Too few have this ion or this ligand to give an error for those.", "pKa": {"ωB97M-V": -11.6, "PBE0-D3(BJ)": -9.8, "r²SCAN-D4": -11.0, "LC-ωPBE-D3(BJ)": -9.5, "CCSD(T)": -10.8}, "agreement": "The 5 methods agree in sign, and span 2.1, or 18% of ωB97M-V's value. They share the structures and the model of the water, whose errors aren't in that spread.", "in_another_continuum": {"ωB97M-V in C-PCM": -15.5}}], "free_energy's_parts_kJ_per_mol": {"ωB97M-V energy in a vacuum": 539.6, "ωB97M-V SMD solvation": 556.3, "the protons' cited hydration": -1112.5, "B3LYP-D4 nuclear motion, with spin and symmetry": -49.3, "total with no outer waters": -66.0, "ωB97M-V change to the model with outer waters": 24.2, "total with 12 outer waters": -41.7}, "species": [{"species": "[Co(HSO₄)(H₂O)₅]²⁺", "spin": "singlet", "spins_tried": ["singlet", "quintet"], "coordination_number": 6, "shape": "octahedral", "opposite_each_other": ["H₂O and H₂O", "H₂O and H₂O", "H₂O and sulfuryl O of HSO₄"], "bonds_to_the_centre": [{"donor": "sulfuryl O of HSO₄", "B3LYP-D4_lengths_Å": [1.902], "ωB97M-V_bond_orders": [0.39]}, {"donor": "H₂O", "B3LYP-D4_lengths_Å": [1.91, 1.91, 1.916, 1.92, 1.927], "ωB97M-V_bond_orders": [0.38, 0.37, 0.35, 0.35, 0.34]}], "ωB97M-V_charges_e": {"Co": 1.52, "HSO₄": -0.67, "H₂O, on average": 0.23}, "the_ligands'_movable_protons_are_on": {"sulfuryl O": 1}, "most_positive_proton": {"on": "O", "ωB97M-V_charge_e": 0.464, "B3LYP-D4_bond_length_Å": 0.977}, "ωB97M-V_levels_eV": {"highest filled": -11.66, "lowest empty": -1.58}, "ωB97M-V_dipole_D": 24.73, "ωB97M-V_SMD_solvation_energy_kJ_per_mol": -1112.0, "CCSD_T1_diagnostic": 0.0261, "B3LYP-D4_zero_point_energy_kJ_per_mol": 424.3, "symmetry_number": 4, "searched": {"relaxations by the learned potential": 660, "constitutions ranked by DFT": 26, "forms that DFT began to relax": 23}, "other_forms": [{"form": "[Co(HSO₄)(H₂O)₅]²⁺", "spin": "quintet", "shape": "octahedral", "donors": {"sulfuryl O of HSO₄": 1, "H₂O": 5}, "the_ligands'_movable_protons_are_on": {"sulfuryl O": 1}, "free_energy_above_it_with_no_outer_waters_kJ_per_mol": {"ωB97M-V": 48.7, "PBE0-D3(BJ)": 7.6, "r²SCAN-D4": 35.0, "LC-ωPBE-D3(BJ)": 45.6}}], "B3LYP-D4_harmonic_wavenumbers_cm⁻¹": "57 96 135 154 173 184 192 201 224 227 234 238 249 262 280 285 312 358 391 434 439 463 483 505 509 529 547 580 627 644 664 694 713 781 816 826 840 864 878 953 962 1128 1167 1318 1583 1588 1591 1602 1611 3354 3582 3669 3676 3679 3685 3721 3736 3747 3749 3750", "B3LYP-D4_atoms_Å": "Co 0.000 0.000 0.000; O 0.049 1.865 -0.370; S -0.940 2.656 -1.203; O -0.595 2.318 -2.709; O -2.289 2.195 -0.936; O -0.670 4.053 -1.071; O -0.591 -0.401 -1.789; O 1.806 -0.096 -0.632; O 0.125 -1.853 0.487; O -1.829 0.020 0.551; O 0.520 0.442 1.784; H -0.697 1.354 -2.876; H 0.080 -0.895 -2.301; H -1.410 -0.931 -1.829; H 2.428 -0.492 0.008; H 2.155 0.793 -0.836; H 0.482 -2.416 -0.226; H -0.738 -2.240 0.727; H -2.288 0.788 0.122; H -1.909 0.148 1.515; H 1.219 -0.136 2.144; H 0.851 1.358 1.855", "its_clusters_with_outer_waters": [{"hydrogen_bonds_given_to_the_outer_waters": 9, "hydrogen_bonds_taken_from_them": 1, "ωB97M-V_charge_on_them_e": 0.86, "B3LYP-D4_bonds_to_the_centre_Å": {"sulfuryl O of HSO₄": [1.941], "H₂O": [1.902, 1.902, 1.91, 1.914, 1.93]}, "ωB97M-V_chemical_potential_less_that_with_no_outer_waters_kJ_per_mol": -92.7}], "the_first_cluster's_B3LYP-D4_atoms_Å": "Co 0.000 0.000 0.000; O -0.302 1.902 -0.239; S -1.414 2.527 -1.029; O -1.093 2.138 -2.538; O -2.690 1.930 -0.679; O -1.331 3.958 -0.983; O -0.570 -0.367 -1.807; O 1.754 0.246 -0.715; O 0.369 -1.817 0.423; O -1.792 -0.345 0.575; O 0.502 0.481 1.770; H -0.931 1.150 -2.556; H 0.169 -0.746 -2.404; H -1.362 -0.983 -1.901; H 2.397 -0.470 -0.496; H 2.191 1.147 -0.633; H 1.340 -2.021 0.327; H -0.109 -2.498 -0.146; H -2.367 0.427 0.388; H -1.867 -0.589 1.556; H 0.767 -0.270 2.362; H 1.182 1.224 1.839; O 1.193 -1.323 -3.425; H 1.972 -0.745 -3.442; H 1.511 -2.182 -3.043; O 1.839 -3.628 -2.178; H 0.942 -3.828 -1.833; H 2.146 -4.424 -2.676; O 2.815 2.645 -0.715; H 3.765 2.672 -0.906; H 2.362 3.029 -1.513; O -4.634 -1.362 -0.542; H -4.222 -1.160 0.314; H -5.273 -2.065 -0.348; O 2.917 -2.131 -0.222; H 3.619 -2.508 0.328; H 2.723 -2.777 -0.950; O 2.104 2.541 1.945; H 2.917 2.400 2.455; H 2.401 2.707 1.021; O 1.502 3.549 -2.914; H 0.675 3.041 -3.003; H 2.000 3.361 -3.724; O 2.800 -5.780 -3.584; H 2.584 -6.642 -3.193; H 2.453 -5.831 -4.489; O -1.931 -1.087 3.065; H -1.016 -1.344 3.317; H -2.463 -1.892 3.164; O -0.730 -3.684 -1.061; H -1.111 -4.427 -0.569; H -1.483 -3.233 -1.517; O -2.574 -2.032 -2.155; H -2.885 -2.090 -3.072; H -3.370 -1.821 -1.597; O 0.800 -1.525 3.523; H 1.200 -2.364 3.242; H 1.178 -1.337 4.397"}, {"species": "[Co(SO₄)(H₂O)₅]⁺", "spin": "singlet", "spins_tried": ["singlet", "quintet"], "coordination_number": 6, "shape": "octahedral", "opposite_each_other": ["H₂O and H₂O", "H₂O and H₂O", "H₂O and sulfuryl O of SO₄"], "bonds_to_the_centre": [{"donor": "sulfuryl O of SO₄", "B3LYP-D4_lengths_Å": [1.884], "ωB97M-V_bond_orders": [0.45]}, {"donor": "H₂O", "B3LYP-D4_lengths_Å": [1.915, 1.916, 1.927, 1.927, 1.942], "ωB97M-V_bond_orders": [0.38, 0.38, 0.34, 0.34, 0.31]}], "ωB97M-V_charges_e": {"Co": 1.5, "SO₄": -1.44, "H₂O, on average": 0.19}, "most_positive_proton": {"on": "O", "ωB97M-V_charge_e": 0.455, "B3LYP-D4_bond_length_Å": 0.975}, "ωB97M-V_levels_eV": {"highest filled": -10.501, "lowest empty": -1.07}, "ωB97M-V_dipole_D": 27.26, "ωB97M-V_SMD_solvation_energy_kJ_per_mol": -555.7, "CCSD_T1_diagnostic": 0.0286, "B3LYP-D4_zero_point_energy_kJ_per_mol": 392.1, "symmetry_number": 4, "searched": {"relaxations by the learned potential": 1320, "constitutions ranked by DFT": 57, "forms that DFT began to relax": 29}, "other_forms": [{"form": "[Co(SO₄)(H₂O)₄]⁺", "spin": "singlet", "shape": "octahedral", "donors": {"sulfuryl O of SO₄": 2, "H₂O": 4}, "free_energy_above_it_with_no_outer_waters_kJ_per_mol": {"ωB97M-V": -1.4, "PBE0-D3(BJ)": 2.8, "r²SCAN-D4": 4.8, "LC-ωPBE-D3(BJ)": -3.2}}, {"form": "[Co(HSO₄)(OH)(H₂O)₄]⁺", "spin": "quintet", "shape": "octahedral", "donors": {"sulfuryl O of HSO₄": 1, "H₂O": 4, "OH": 1}, "the_ligands'_movable_protons_are_on": {"sulfuryl O": 1}, "free_energy_above_it_with_no_outer_waters_kJ_per_mol": {"ωB97M-V": 41.1, "PBE0-D3(BJ)": 7.5, "r²SCAN-D4": 35.4, "LC-ωPBE-D3(BJ)": 37.7}}], "B3LYP-D4_harmonic_wavenumbers_cm⁻¹": "32 98 132 135 159 196 204 215 225 238 251 259 281 291 299 327 416 424 435 445 448 464 495 505 516 566 614 638 641 652 712 783 810 818 842 855 885 994 1020 1064 1108 1209 1569 1595 1610 1612 1624 2997 3023 3684 3688 3700 3728 3731 3756 3764 3767", "B3LYP-D4_atoms_Å": "Co 0.000 0.000 0.000; O -0.589 -1.102 -1.411; S -2.086 -1.277 -1.806; O -2.101 -2.209 -2.916; O -2.781 -1.785 -0.604; O -2.586 0.068 -2.166; O 1.155 -1.452 0.520; O 1.293 0.736 -1.225; O 0.791 1.060 1.422; O -1.317 -0.660 1.226; O -1.196 1.428 -0.446; H 1.201 -2.127 -0.182; H 2.220 0.614 -0.948; H -0.707 2.184 -0.820; H 0.174 1.200 2.164; H -0.916 -1.301 1.841; H -1.820 1.106 -1.170; H 2.073 -1.183 0.709; H 1.063 1.951 1.137; H -2.003 -1.171 0.692; H 1.209 0.295 -2.091", "forms_compared_with_outer_waters": {"about": "Each is from its own search, and as DFT left it. Their free energies are by ωB97M-V and the learned potential's vibrations, and are unsure by about 10 kJ/mol. ", "forms": [{"form": "[Co(SO₄)(H₂O)₅]⁺", "spin": "singlet", "shape": "octahedral", "donors": {"sulfuryl O of SO₄": 1, "H₂O": 5}, "free_energy_kJ_per_mol": 0}, {"form": "[Co(SO₄)(H₂O)₄]⁺", "spin": "singlet", "shape": "octahedral", "donors": {"sulfuryl O of SO₄": 2, "H₂O": 4}, "free_energy_kJ_per_mol": 26}]}, "its_clusters_with_outer_waters": [{"hydrogen_bonds_given_to_the_outer_waters": 8, "hydrogen_bonds_taken_from_them": 5, "ωB97M-V_charge_on_them_e": 0.57, "B3LYP-D4_bonds_to_the_centre_Å": {"sulfuryl O of SO₄": [1.91], "H₂O": [1.898, 1.91, 1.928, 1.93, 1.941]}, "ωB97M-V_chemical_potential_less_that_with_no_outer_waters_kJ_per_mol": -75.5}], "the_first_cluster's_B3LYP-D4_atoms_Å": "Co 0.000 0.000 0.000; O -0.795 -1.300 -1.152; S -2.212 -1.865 -1.044; O -2.363 -2.807 -2.151; O -2.324 -2.526 0.275; O -3.156 -0.729 -1.140; O 1.586 -1.063 -0.031; O 0.474 0.960 -1.567; O 0.934 1.320 1.049; O -0.566 -0.936 1.604; O -1.618 1.040 0.159; H 1.621 -1.781 -0.728; H 1.415 1.280 -1.645; H -1.585 1.884 -0.380; H 0.549 1.371 1.973; H 0.142 -1.563 1.965; H -2.363 0.525 -0.249; H 2.430 -0.547 -0.025; H 0.829 2.240 0.645; H -1.311 -1.538 1.353; H 0.274 0.464 -2.419; O 0.061 -0.066 -3.955; H 0.026 -1.051 -3.963; H 0.956 0.182 -4.294; O -0.112 -2.817 -3.743; H -0.972 -2.911 -3.272; H -0.152 -3.414 -4.505; O 0.638 3.705 -0.026; H 1.406 3.910 -0.582; H -0.110 3.587 -0.654; O -1.677 3.136 -1.485; H -2.435 3.728 -1.362; H -1.926 2.521 -2.227; O -0.264 1.246 3.414; H 0.306 1.079 4.181; H -0.634 0.375 3.177; O 2.964 1.817 -1.977; H 3.419 1.473 -1.171; H 3.056 2.781 -1.945; O -2.388 1.193 -3.258; H -1.565 0.790 -3.605; H -2.729 0.538 -2.618; O 1.592 -3.154 -1.640; H 1.052 -3.082 -2.468; H 2.435 -3.557 -1.897; O 3.625 0.655 0.376; H 4.428 0.472 0.888; H 2.996 1.089 0.984; O 1.022 -2.789 2.553; H 1.968 -2.617 2.428; H 0.775 -3.424 1.830; O 0.062 -4.266 0.471; H 0.587 -3.944 -0.295; H -0.790 -3.792 0.408; O 2.652 0.645 -4.505; H 2.825 1.315 -5.183; H 2.863 1.083 -3.650"}], "run_times": ["a search by a learned potential (OrbMol-v2, with a cheap continuum), with single points and forces by B3LYP-D4 in C-PCM water in PySCF, 5 runs (21 to 22 atoms): 332 to 587 s each on 16 vCPUs (AMD EPYC, Intel Xeon).", "relaxation of the likeliest forms by B3LYP-D4 in C-PCM water, in PySCF, 4 runs (21 to 22 atoms): 889 to 1,187 s each on 8 vCPUs (Intel Xeon).", "a search by a learned potential (OrbMol-v2, with a cheap continuum and a closed-shell stand-in for the centre), with single points and forces by B3LYP-D4 in C-PCM water in PySCF, 2 runs (21 to 22 atoms): 486 to 495 s each on 16 vCPUs (AMD EPYC).", "relaxation of the likeliest forms by B3LYP-D4 in C-PCM water, in PySCF, 4 runs (21 to 22 atoms): 482 to 7,638 s each on 16 vCPUs (AMD EPYC, Intel Xeon).", "a search by a learned potential (OrbMol-v2, with a cheap continuum), with single points by B3LYP-D4 in C-PCM water in PySCF (3 atoms): 18 s on 8 vCPUs (AMD EPYC).", "relaxation of the likeliest forms by B3LYP-D4 in C-PCM water, in PySCF (3 atoms): 17 s on 4 vCPUs (AMD EPYC).", "vibrations by B3LYP-D4 in C-PCM water, in PySCF (3 atoms): 5 s on 4 vCPUs (AMD EPYC).", "def2-TZVPD single points in PySCF, in four functionals in SMD water, and in ωB97M-V also in C-PCM and a vacuum, 17 runs (3 to 22 atoms): 11 to 3,763 s each on 4 vCPUs (AMD EPYC, Intel Xeon).", "vibrations by B3LYP-D4 in C-PCM water, in PySCF, 6 runs (18 to 22 atoms): 322 to 1,244 s each on 16 vCPUs (AMD EPYC, Intel Xeon).", "a search of outer waters by a learned potential (OrbMol-v2, with a cheap continuum), 3 runs (54 to 58 atoms): 820 to 1,371 s each on 32 vCPUs (AMD EPYC, Intel Xeon).", "relaxation with outer waters by B3LYP-D4 in C-PCM water, in PySCF, 3 runs (54 to 58 atoms): 1,188 to 2,106 s each on 16 vCPUs (AMD EPYC, Intel Xeon).", "vibrations with outer waters by B3LYP-D4 in C-PCM water, in PySCF, 6 runs (57 to 58 atoms): 2,066 to 4,363 s each on 32 vCPUs (AMD EPYC, Intel Xeon).", "def2-TZVPD single points in PySCF, in three functionals in SMD water, 3 runs (54 to 58 atoms): 950 to 1,478 s each on 32 vCPUs (AMD EPYC, Intel Xeon).", "a search by a learned potential (OrbMol-v2, with a cheap continuum), with single points by B3LYP-D4 in C-PCM water in PySCF, 2 runs (21 atoms): 327 to 1,767 s each on 16 vCPUs (AMD EPYC)."]}